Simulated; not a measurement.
{"material": "Nb(110) on B-ended Ta₂B(001) (CuAl₂ structure)", "family": "metal films on borides", "design": {"metal": "Nb(110)", "substrate": "Ta2B(001):B"}, "interface": "Nb(110) on B-ended Ta₂B(001) (CuAl₂ structure)", "metal_structure": "bcc", "model": "A clean film on a clean face, at 0 K. It is strained to a common cell with at least six of its atoms to a layer, and never to a smaller one or a multiple of that, even where the two lattices match, so it usually meets the face at many different sites. The work of adhesion is the work to part them, or twice the metal's surface energy if that is less. The contact angle follows from it by the Young–Dupré equation.", "method": "r²SCAN+rVV10 with PAW at 450 eV, in the DFT code. The learned potential PET-MAD searched for the face's reconstruction and the film's placing, and DFT relaxed the lowest that it found, with the ceramic's lower half held and the film's outer layers rigid. There is no dipole correction. Each material's crystal and surface energy, and an insulator's band edges, were calculated once beforehand, and aren't among this design's timed runs.", "check_against_measurements": {"summary": "The work of adhesion was compared with published wetting, mostly read at second hand (Samsonov 1973, Passerone 2006 and 2007, and others). Nearly all is of liquid drops, whose works were divided by 0.78, the median ratio of the liquids' measured tensions to the calculated surface energies. On 18 pairs, changes were 1.21 J/m² off, against 1.36 for predicting none. All 18 were calculated to wet fully, though 13 were measured at over 90°, perhaps on oxidised faces. Each value is then twice the metal's surface energy, whatever the substrate. With one disputed pair, Cu on TiB₂, the method is no better than predicting no change. The height is unchecked. Those pairs are all on TiB₂, ZrB₂ and HfB₂, so the other borides are unchecked, as are films of Sb, Bi and compounds.", "properties": {"work of adhesion": {"bar": "missed, with an error in a change of 1.21 J/m² where at most 0.45 was allowed, and 55% of signs right where 80% were needed", "least_change_taken_as_resolved": "1.3 J/m²"}}}, "warnings": ["This face's ending names its highest atoms, or an ionic crystal's highest cation, which needn't make up its whole outer plane."], "work_of_adhesion_J_per_m2": 4.96, "work_to_part_J_per_m2": 5.09, "work_to_part_before_sides_relax_J_per_m2": 5.59, "work_to_part_by_PET_MAD_J_per_m2": 4.57, "given_back_as_sides_relax_J_per_m2": {"film": 0.22, "ceramic": 0.29}, "contact_angle_degrees": 0, "metal_surface_energy_J_per_m2": 2.48, "ceramic_surface_energy_mean_of_both_faces_J_per_m2": 3.34, "first_layer_above_highest_ceramic_atom_angstrom": 1.57, "first_layer_to_nearest_ceramic_atom": {"Nb–Ta": {"least_angstrom": 2.82, "mean_angstrom": 2.95, "film_atoms": 9, "film_atoms_near_the_least": 8, "near_means_within_angstrom": 0.35}, "Nb–B": {"least_angstrom": 2.13, "mean_angstrom": 2.39, "film_atoms": 9, "film_atoms_near_the_least": 7, "near_means_within_angstrom": 0.35}}, "in_the_top_angstrom_of_a_cell_of_the_bare_face": "2 B and 4 Ta", "area_angstrom2": 66.7, "film_principal_strains": [0.0118, -0.0461], "angle_as_laid_between_film_shortest_in_plane_bond_and_face_shortest_repeat_degrees": 26.6, "k_mesh": [3, 3, 1], "crystals": ["Ta₂B is indexed in I4/mcm, with a = 5.775 Å, c = 4.853 Å, as DFT relaxed it. It started from the Crystallography Open Database's entry 1511330, which PET-MAD relaxed first."], "structure_relaxed_by_PET_MAD": {"cell_angstrom": [[5.775, 5.775, 0.0], [-5.775, 5.775, 0.0], [0.0, 0.0, 28.108]], "elements": ["Ta", "Ta", "Ta", "Ta", "Ta", "Ta", "Ta", "Ta", "B", "B", "B", "B", "Ta", "Ta", "Ta", "Ta", "Ta", "Ta", "Ta", "Ta", "B", "B", "B", "B", "Ta", "Ta", "Ta", "Ta", "Ta", "Ta", "Ta", "Ta", "B", "B", "B", "B", "Ta", "Ta", "Ta", "Ta", "Ta", "Ta", "Ta", "Ta", "B", "B", "B", "B", "Nb", "Nb", "Nb", "Nb", "Nb", "Nb", "Nb", "Nb", "Nb", "Nb", "Nb", "Nb", "Nb", "Nb", "Nb", "Nb", "Nb", "Nb", "Nb", "Nb", "Nb", "Nb", "Nb", "Nb", "Nb", "Nb", "Nb", "Nb", "Nb", "Nb", "Nb", "Nb", "Nb", "Nb", "Nb", "Nb"], "positions_angstrom": [[-0.946, 7.709, 5.5], [-0.946, 1.934, 5.5], [0.947, 3.842, 5.5], [0.947, 9.617, 5.5], [-3.841, 6.723, 5.5], [1.934, 6.723, 5.5], [3.841, 4.83, 5.501], [-1.934, 4.83, 5.501], [2.888, 2.888, 6.632], [-2.887, 2.888, 6.632], [0.0, 0.001, 6.638], [0.0, 5.776, 6.638], [1.92, 4.808, 7.89], [-3.855, 4.808, 7.89], [-0.968, 9.631, 7.889], [-0.968, 3.856, 7.889], [-1.92, 6.743, 7.889], [3.855, 6.743, 7.889], [0.968, 1.92, 7.89], [0.968, 7.696, 7.89], [0.0, 0.0, 9.082], [-0.0, 5.775, 9.082], [2.888, 2.888, 9.082], [-2.888, 2.888, 9.082], [-0.973, 7.698, 10.337], [-0.951, 1.902, 10.347], [0.968, 3.853, 10.342], [0.954, 9.653, 10.342], [-3.859, 6.751, 10.357], [1.911, 6.735, 10.332], [3.85, 4.805, 10.344], [-1.91, 4.821, 10.341], [-2.893, 8.658, 11.695], [2.894, 8.669, 11.561], [-0.007, -0.0, 11.694], [0.003, 5.777, 11.609], [1.884, 4.796, 12.786], [-3.819, 4.848, 12.825], [-0.935, 9.612, 12.746], [-0.961, 3.87, 12.812], [-1.873, 6.761, 12.793], [3.809, 6.721, 12.815], [0.95, 1.898, 12.819], [0.984, 7.685, 12.788], [-0.051, -0.024, 13.544], [0.013, 5.791, 13.837], [2.907, 2.901, 13.577], [2.895, 8.675, 13.274], [-0.807, 12.759, 15.445], [-2.17, 10.126, 15.34], [2.284, 13.159, 15.429], [-2.894, 14.5, 15.395], [-4.035, 11.999, 15.405], [0.478, 15.284, 15.331], [0.872, 10.555, 15.456], [-6.176, 13.712, 15.309], [-1.683, 16.981, 15.427], [0.685, 12.923, 17.862], [-0.599, 10.342, 17.85], [-1.89, 7.761, 17.806], [-1.21, 14.87, 17.853], [-2.496, 12.301, 17.881], [-3.776, 9.729, 17.804], [-3.19, 16.732, 17.899], [-4.484, 14.16, 17.852], [-5.727, 11.625, 17.855], [-0.913, 12.598, 20.277], [-2.196, 10.031, 20.277], [2.296, 13.24, 20.277], [-2.838, 14.523, 20.277], [-4.121, 11.956, 20.277], [0.371, 15.165, 20.277], [1.012, 10.673, 20.277], [-6.046, 13.881, 20.277], [-1.554, 17.09, 20.277], [0.692, 12.919, 22.608], [-0.592, 10.352, 22.608], [-1.875, 7.785, 22.608], [-1.234, 14.844, 22.608], [-2.517, 12.277, 22.608], [-3.8, 9.71, 22.608], [-3.159, 16.769, 22.608], [-4.442, 14.202, 22.608], [-5.725, 11.635, 22.608]]}, "structure_relaxed_by_DFT": {"cell_angstrom": [[5.775, 5.775, 0.0], [-5.775, 5.775, 0.0], [0.0, 0.0, 28.108]], "elements": ["Ta", "Ta", "Ta", "Ta", "Ta", "Ta", "Ta", "Ta", "B", "B", "B", "B", "Ta", "Ta", "Ta", "Ta", "Ta", "Ta", "Ta", "Ta", "B", "B", "B", "B", "Ta", "Ta", "Ta", "Ta", "Ta", "Ta", "Ta", "Ta", "B", "B", "B", "B", "Ta", "Ta", "Ta", "Ta", "Ta", "Ta", "Ta", "Ta", "B", "B", "B", "B", "Nb", "Nb", "Nb", "Nb", "Nb", "Nb", "Nb", "Nb", "Nb", "Nb", "Nb", "Nb", "Nb", "Nb", "Nb", "Nb", "Nb", "Nb", "Nb", "Nb", "Nb", "Nb", "Nb", "Nb", "Nb", "Nb", "Nb", "Nb", "Nb", "Nb", "Nb", "Nb", "Nb", "Nb", "Nb", "Nb"], "positions_angstrom": [[-0.946, 7.709, 5.5], [-0.946, 1.934, 5.5], [0.947, 3.842, 5.5], [0.947, 9.617, 5.5], [-3.841, 6.723, 5.5], [1.934, 6.723, 5.5], [3.841, 4.83, 5.501], [-1.934, 4.83, 5.501], [2.888, 2.888, 6.632], [-2.887, 2.888, 6.632], [0.0, 0.001, 6.638], [0.0, 5.776, 6.638], [1.92, 4.808, 7.89], [-3.855, 4.808, 7.89], [-0.968, 9.631, 7.889], [-0.968, 3.856, 7.889], [-1.92, 6.743, 7.889], [3.855, 6.743, 7.889], [0.968, 1.92, 7.89], [0.968, 7.696, 7.89], [0.0, 0.0, 9.082], [0.0, 5.775, 9.082], [2.888, 2.888, 9.082], [-2.888, 2.888, 9.082], [-0.982, 7.688, 10.32], [-0.947, 1.906, 10.314], [0.956, 3.853, 10.316], [0.94, 9.642, 10.305], [-3.866, 6.74, 10.332], [1.901, 6.728, 10.308], [3.842, 4.806, 10.313], [-1.912, 4.829, 10.32], [-2.913, 8.649, 11.637], [2.894, 8.674, 11.456], [-0.03, -0.01, 11.641], [-0.008, 5.78, 11.598], [1.898, 4.801, 12.721], [-3.845, 4.838, 12.793], [-0.956, 9.58, 12.682], [-0.953, 3.858, 12.781], [-1.898, 6.757, 12.782], [3.804, 6.727, 12.764], [0.95, 1.874, 12.806], [0.985, 7.687, 12.748], [-0.13, -0.056, 13.579], [0.032, 5.783, 13.762], [2.871, 2.922, 13.592], [2.894, 8.68, 13.192], [-0.77, 12.851, 15.401], [-2.082, 10.255, 15.205], [2.365, 13.131, 15.408], [-2.89, 14.539, 15.323], [-4.003, 12.037, 15.325], [0.631, 15.273, 15.245], [0.906, 10.586, 15.423], [-6.18, 13.748, 15.251], [-1.617, 16.979, 15.388], [0.745, 12.955, 17.776], [-0.559, 10.386, 17.748], [-1.842, 7.788, 17.752], [-1.167, 14.899, 17.789], [-2.451, 12.339, 17.8], [-3.72, 9.77, 17.732], [-3.157, 16.751, 17.824], [-4.442, 14.179, 17.78], [-5.679, 11.642, 17.792], [-0.879, 12.619, 20.16], [-2.162, 10.053, 20.16], [2.329, 13.261, 20.16], [-2.804, 14.544, 20.16], [-4.088, 11.978, 20.16], [0.404, 15.186, 20.16], [1.046, 10.694, 20.16], [-6.013, 13.903, 20.16], [-1.521, 17.111, 20.16], [0.725, 12.94, 22.49], [-0.558, 10.374, 22.49], [-1.842, 7.807, 22.49], [-1.2, 14.865, 22.49], [-2.483, 12.299, 22.49], [-3.767, 9.732, 22.49], [-3.125, 16.79, 22.49], [-4.408, 14.224, 22.49], [-5.692, 11.657, 22.49]]}, "work_of_adhesion_is_capped": "The calculated work to part is larger than the metal's own work of cohesion, so the work of adhesion is the latter. The work to part is the interface's, and a margin of under about 0.1 J/m² doesn't settle which would break first.", "notes_on_the_results": {"warnings": ["The ceramic's top, from which the height is taken, is at its highest B, and 0.37 Å above the bare face's. Of the atoms in its outer 1 Å, 3 of 4 B have risen by 0.19 to 0.38 Å and 1 of 4 B has sunk by 0.19 Å. The rest have kept their heights within 0.1 Å."]}, "run_times": ["search of a film's placings with PET-MAD (84 atoms): 43 s on 16 vCPUs (Intel Xeon).", "r²SCAN+rVV10 relaxation of a slab, 5 runs (36 to 84 atoms): 28 to 158 s each on 16 vCPUs (AMD EPYC, Intel Xeon)."]}